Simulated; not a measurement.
{"formula": "Ag2PSe4", "space_group": "Cmcm", "property": "plasma frequency and Fermi velocity", "method": {"name": "r²SCAN", "program": "The DFT code and BoltzTraP2 26.3.1", "known_error": "In our tests on 28 metals, its plasma frequencies missed the measured ones by 13% in the median and were mostly too high, most of all in the magnets Fe and FeSn, at 1.7 and 2.6 times the measured."}, "notes": ["BoltzTraP2 interpolated the bands from 290 irreducible k-points. The sums over the Fermi surface are at 300 K, without spin–orbit coupling. The plasma frequency is Drude's, unscreened. All electrons are taken to have one mean free path λ, which isn't calculated. Correlations that make electrons heavier are left out."], "values": {"plasma_frequency_eV": 2.57, "rms_fermi_velocity_1e5_m_per_s": 3.22, "resistivity_times_mean_free_path_1e-16_ohm_m2": 27.3, "lowest_plasma_frequency_eV": 1.17, "highest_plasma_frequency_eV": 3.39, "resistivity_times_mean_free_path_along_best_axis_1e-16_ohm_m2": 17.1, "resistivity_times_mean_free_path_along_worst_axis_1e-16_ohm_m2": 79.6}, "structure": {"cell": {"a": 7.322, "b": 12.549, "c": 7.362}, "sites": [["Ag", "8g", 0.2069, 0.1707, 0.25], ["P", "4c", 0, 0.878, 0.25], ["Se", "8f", 0, 0.2517, 0.5301], ["Se", "8g", 0.2436, 0.4626, 0.25]], "relaxed_in": "r²SCAN", "starting_structure": "a calculated one from the Alexandria database"}, "ground_state": {"method": "r²SCAN", "program": "dft", "energy_above_hull_meV_per_atom": 102, "magnetic_order": "none"}, "notes_on_the_results": {"notes": ["The plasma frequency is 3.39 eV along c, 2.63 along a and 1.17 along b, with a root mean square of 2.57. On their own k-mesh, these sums have 0.59 states per eV and atom at the Fermi level.", "The resistivity times λ is 17.1 × 10⁻¹⁶ Ω m² along c, 25.8 along a and 79.6 along b, with a harmonic mean of 27.3."]}, "run_times": {"this_property": ["r²SCAN single point with band energies, 5 runs (14 atoms, 128 k-points): from 15 s (bands at 48 k-points) to 36 s (bands at 320 k-points) on 16 vCPUs (AMD EPYC), summing to 2.0 min.", "BoltzTraP2, band interpolation and Boltzmann transport, 3 runs (14 atoms, 6 bands): from 2 s (48 irreducible k-points) to 3 s (290 irreducible k-points) on 4 vCPUs (AMD EPYC), summing to 8 s.", "Together these used 33 vCPU-minutes."]}}